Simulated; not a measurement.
{"formula": "CsKBe2Cl6", "space_group": "C2/c", "property": "relaxed structure and formation energy", "method": {"name": "r²SCAN+rVV10", "program": "dft"}, "notes": ["A learned potential took the relaxation's first steps, and DFT finished it. No distortion of lower symmetry was looked for, except any that an order of spins or orbitals brings, so the crystal may be unstable against one.", "The hull is built from a list of measured and predicted phases of these elements, in the same method. Most of those were relaxed by a learned potential and then loosely by DFT, which in a few left the potential's cell as it was.", "A label such as Cl1 counts that element's sites, in the structure's order.", "The formation energy is relative to bcc Cs, bcc K, hcp Be and Cl₂ molecules.", "Our list of phases has no other structure of this formula, so none was compared.", "The gap of a halide in r²SCAN+rVV10 is typically 25 to 35% too narrow, by our tests."], "values": {"formation_energy_eV_per_atom": -1.956, "energy_above_hull_meV_per_atom": 66, "cohesive_energy_eV_per_atom": 3.69, "band_gap_eV": 5.92, "gap_is_direct": false, "least_direct_gap_eV": 6.0, "density_g_per_cm3": 2.18, "volume_Å3_per_atom": 30.61, "magnetic_order": "none", "dimensions_of_bonding": 3, "is_polar": false, "nearest_neighbours_Å": {"Be–Cl": 1.91, "K–Cl": 3.13, "Cs–Cl": 3.57}, "neighbours": {"Cs": "10 Cl at 3.57 to 3.79 Å", "K": "8 Cl at 3.13 to 3.38 Å", "Be": "3 Cl (1 at 1.91 and 2 at 1.92 Å) [BeCl₃ trigonal plane]", "Cl1": "1 Be at 1.92 Å, 2 K at 3.13 and 3.18 Å and 1 Cs at 3.58 Å", "Cl2": "1 Be at 1.91 Å, 1 K at 3.17 Å and 2 Cs at 3.63 and 3.79 Å", "Cl3": "1 Be at 1.92 Å, 1 K at 3.38 Å and 2 Cs at 3.57 and 3.64 Å"}, "shortest_distances_of_other_pairs_Å": {"K–Be": 3.75}, "lowest_mixture_of_other_formulas": [{"formula": "CsBe2Cl5", "space_group": "C2", "share_of_atoms": 0.4, "formation_energy_eV_per_atom": -1.927, "structure_is_by_analogy": true}, {"formula": "K2BeCl4", "space_group": "Pnma", "share_of_atoms": 0.35, "formation_energy_eV_per_atom": -2.112, "structure_is_from": "the Materials Project"}, {"formula": "CsBeCl3", "space_group": "C2/m", "share_of_atoms": 0.25, "formation_energy_eV_per_atom": -2.049, "structure_is_from": "OQMD"}], "energy_above_that_mixture_meV_per_atom": 66}, "structure": {"cell": {"a": 11.078, "b": 13.041, "c": 9.031, "beta": 110.19}, "sites": [["Cs", "4e", 0, 0.1502, 0.25], ["K", "4e", 0, 0.589, 0.25], ["Be", "8f", 0.248, 0.3842, 0.2932], ["Cl", "8f", 0.0894, 0.3877, 0.1172], ["Cl", "8f", 0.1627, 0.2434, 0.6479], ["Cl", "8f", 0.1939, 0.0054, 0.0819]], "relaxed_in": "r²SCAN+rVV10", "before_relaxation": {"source": "a calculated one from the Alexandria database", "space_group": "C2/c", "cell": {"a": 11.621, "b": 13.461, "c": 9.392, "beta": 111.62}, "sites": [["Cs", "4e", 0, 0.1499, 0.25], ["K", "4e", 0, 0.5893, 0.25], ["Be", "8f", 0.2488, 0.3841, 0.2874], ["Cl", "8f", 0.0911, 0.387, 0.1193], ["Cl", "8f", 0.1639, 0.2394, 0.6537], ["Cl", "8f", 0.1917, 0.0031, 0.0951]]}}, "notes_on_the_results": {"notes": ["No moments survive from a start with parallel spins.", "The band gap is indirect, from the zone-boundary point k = (0, 1, 0) to Γ. The least direct gap lies at Γ. Here k is in the reciprocal axes of the conventional cell."], "on_the_method": {"known_error": "On compounds with a large volume per atom in our tests, it missed measured formation enthalpies by 0.06 eV per atom and volumes by 1.7% on average. Its competing phases and elements may have used any of our builds. Put on one zero, their energies agreed within 0.13 meV per atom in nine of ten, but about one magnetic run in fifty ended in another state."}}, "run_times": {"relaxation_and_ground_state": ["The learned potential PET-MAD, first guess at the structure, which DFT may not use (20 atoms): 18 s on 4 vCPUs (AMD EPYC).", "r²SCAN+rVV10 single point, 2 runs (20 atoms): 15 s (84 k-points) and 23 s (18 k-points, spin-polarised) on 16 vCPUs (Intel Xeon).", "r²SCAN+rVV10 relaxation (20 atoms, 18 k-points, 5 steps): 14 s on 16 vCPUs (Intel Xeon).", "r²SCAN+rVV10 single point with band energies, 2 runs (20 atoms, 18 k-points): 12 s (bands at 20 k-points) and 21 s (bands at 60 k-points) on 16 vCPUs (Intel Xeon).", "Together these used 24 vCPU-minutes."]}}